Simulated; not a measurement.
{"formula": "AlAs", "space_group": "F-43m", "property": "point defect", "of": {"defect": "Al on As's site"}, "method": {"name": "HSE06 supercell at one k-point, with the atoms relaxed from where r²SCAN left them after a search in PBEsol, and corrected for its size, with r²SCAN's changes of energy in a larger supercell of 128 atoms", "program": "VASP 6.6.1, with our DFT code for the band gap and the permittivities, and pydefect 0.10.1 for the correction", "known_error": "This sort of defect wasn't checked systematically, but donors' levels deeper than 0.1 eV were 0.3 eV from measured ones on average, and anion vacancies' 0.5 eV; those tests had no larger supercell and no relaxation in the hybrid."}, "notes": ["Only the nearest neighbours are listed, so longer bonds may be left out.", "The remaining notes are on the crystal's structure and ground state.", "The gap in r²SCAN is typically 20 to 30% too narrow, by our tests."], "caution": "Some of these results are doubtful; see the notes after them.", "structure": {"cell": {"a": 5.678}, "sites": [["Al", "4a", 0, 0, 0], ["As", "4c", 0.25, 0.25, 0.25]], "relaxed_in": "r²SCAN", "starting_structure": "a measured one from the Crystallography Open Database"}, "values": {"host_band_gap_eV": 2.09, "stable_charges": [2, 1, 0, -1, -2], "transition_levels": [{"charges": "+2/+1", "above_valence_band_eV": 0.27, "below_conduction_band_eV": 1.82}, {"charges": "+1/0", "above_valence_band_eV": 0.69, "below_conduction_band_eV": 1.4}, {"charges": "0/-1", "above_valence_band_eV": 1.13, "below_conduction_band_eV": 0.97}, {"charges": "-1/-2", "above_valence_band_eV": 1.8, "below_conduction_band_eV": 0.3}], "capture_of_a_carrier": {"charge_before": -1, "captures": "hole", "zero_phonon_line_eV": 1.13, "relaxation_energy_eV": 0.32, "mean_phonon_energy_meV": 37, "huang_rhys_factor": 8.6, "classical_barrier_to_nonradiative_capture_eV": 0.5, "emission_peak_if_radiative_eV": 0.8, "emission_width_at_300_K_eV": 0.33}}, "ground_state": {"method": "r²SCAN", "program": "our DFT code", "energy_above_hull_meV_per_atom": 0, "magnetic_order": "none"}, "notes_on_the_results": {"notes": ["Charges from +2 to −2 were calculated, in a supercell of 54 atoms whose images lie 12.0 Å apart. There, at one mean-value k-point, away from Γ, VASP relaxed 16 defect structures with PBEsol, and then, with r²SCAN, the best at each charge that the defect held. A relaxation stops, often at its first step in the second functional, once it is predicted to gain under 4 meV more in the first or 8 meV in the second, and that gain is counted. One that runs out of steps may have up to 50 meV left. The size correction (after Kumagai and Oba) uses a static permittivity of 10.2.", "VASP then relaxed the perfect cell and five of the defect's structures in HSE06, on the same lattice. The perfect cell's atoms hardly moved. The valence-band top is the perfect cell's highest level, moved by r²SCAN's step from its k-point to the true top, and the gap of 2.1 eV is HSE06's by our DFT code.", "With r²SCAN, VASP also relaxed the states that are stable or nearly so in a larger supercell, of 128 atoms whose images lie 16.1 Å apart, and corrected them likewise. That changed their energies by +0.21 eV at +2, +0.18 eV at +1, +0.15 eV at 0, +0.06 eV at −1 and −0.06 eV at −2. HSE06 wasn't run in that cell, and its energies at those charges are given the same changes. A still larger cell might move a level by up to as much again, either way.", "As the Fermi level rises through the gap, the defect's charge goes from +2 to +1, then 0, then −1, then −2. (+2/+1) lies 0.27 eV above the valence-band top and 1.82 eV below the conduction-band bottom. (+1/0) lies 0.69 eV above the valence-band top and 1.40 eV below the conduction-band bottom. (0/−1) lies 1.13 eV above the valence-band top and 0.97 eV below the conduction-band bottom. (−1/−2) lies 1.80 eV above the valence-band top and 0.30 eV below the conduction-band bottom.", "Counting from the valence-band top, the study from r²SCAN's energies, in the same gap, has (+2/+1) at 0.20 eV; (+1/0) at 0.72 eV; (0/−1) at 1.07 eV; (−1/−2) at 1.83 eV.", "At a charge of −2, it has 4 Al at 2.42 Å, where As had 4 Al at 2.46 Å. At a charge of −1, with one unpaired electron and 78% of the atoms' spin on three Al and two As, it has 4 Al at 2.45 to 2.53 Å, where As had 4 Al at 2.46 Å. At a charge of 0, it has 4 Al at 2.45 to 2.69 Å, where As had 4 Al at 2.46 Å. At a charge of +1, with one unpaired electron and 35% of the atoms' spin on two Al, it has 4 Al at 2.49 to 2.85 Å, where As had 4 Al at 2.46 Å. At a charge of +2, it has 3 Al at 2.53 to 3.06 Å, where As had 4 Al at 2.46 Å, and lies 0.3 Å off the site.", "The defect's own relaxation in HSE06 gained 0.03 eV at +2, 0.02 eV at +1, 0.01 eV at 0, 0.00 eV at −1 and 0.00 eV at −2.", "At a charge of −1 the defect can capture a hole from the valence-band top, which frees 1.13 eV. The atoms then move, by 2.9 amu^½ Å in mass-weighted distance, and give 0.32 eV to phonons, so the emission peaks at 0.80 eV. Of that relaxation, 0.04 eV is the correction for the cell's size, mostly for the ions' polarisation beyond it. The motion and its forces are only those within the cell. By the forces that set off that motion, the phonons' mean energy is 37 meV, and so the Huang–Rhys factor is 8.6. That makes the band 0.26 eV wide at half its height in the cold, and 0.33 eV at 300 K. The two states' parabolas cross 0.50 eV up, which is the classical barrier to capture without light. Any error in HSE06's gap passes into these energies. Stiff modes rule the phonons' mean energy, so the Huang–Rhys factor is a lower bound. In our one test, HSE06 put the emission of C in GaN 0.6 eV too low.", "That near the valence-band top, and at so high a charge, (+2/+1) may not lie in the gap at all, given the error of the correction for the cell's size. That near the conduction-band bottom, and at so high a charge, (−1/−2) may not lie in the gap at all, given the error of the correction for the cell's size."]}, "run_times": {"this_property": ["Our DFT code, r²SCAN single point (2 atoms, 6×6×6 k-mesh): 4 s on 4 vCPUs (AMD EPYC).", "Our DFT code, HSE06 single point with band energies (2 atoms, 6×6×6 k-mesh, bands at 1 k-point): 5 s on 16 vCPUs (AMD EPYC).", "Our DFT code, r²SCAN single point with band energies (2 atoms, 7×7×7 k-mesh, bands at 4 k-points): 5 s on 4 vCPUs (AMD EPYC).", "Our DFT code, r²SCAN DFPT Γ-point phonons, permittivity and Born charges with their ground state (2 atoms, 7×7×7 k-mesh, 7×7×7 k-mesh for the density and further k-points of its own for the field's response): 6 s on 4 vCPUs (AMD EPYC).", "pydefect, finite-size charge corrections, 30 runs: 2 to 3 s each on 4 vCPUs (Intel Xeon), summing to 62 s.", "Its runs, timed or not, include those on the perfect crystal, and the semilocal search for the defect's structures."]}}